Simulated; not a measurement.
{"formula": "Zr2WO4(PO4)2", "space_group": "Pbcn", "property": "relaxed structure and formation energy", "method": {"name": "r²SCAN", "program": "dft", "known_error": "On oxides and halides in our tests, it missed measured formation enthalpies by 0.07 eV per atom and volumes by 1% on average. Its competing phases and elements may have used any of our builds. Put on one zero, their energies agreed within 0.13 meV per atom in nine of ten, but about one magnetic run in fifty ended in another state."}, "notes": ["A learned potential took the relaxation's first steps, and DFT finished it. No distortion of lower symmetry was looked for, except any that an order of spins or orbitals brings, so the crystal may be unstable against one.", "The values with spin–orbit coupling rest on a further run, with no atom moved. All the others leave it out.", "The hull is built from a list of measured and predicted phases of these elements, in the same method. Most of those were relaxed by a learned potential and then loosely by DFT, which in a few left the potential's cell as it was.", "In our tests the cohesive energies of 22 transition metals missed by 0.4 eV per atom on average, and a compound carries its elements' errors in proportion.", "A label such as O1 counts that element's sites, in the structure's order.", "Our list of phases has no other structure of this formula, so none was compared.", "In a wide-gap oxide of Ti, V, Nb, Ta, Mo or W, the gap in r²SCAN is typically 0 to 15% below the measured edge of absorption, by our tests."], "values": {"formation_energy_eV_per_atom": -2.901, "energy_above_hull_meV_per_atom": 5, "cohesive_energy_eV_per_atom": 6.44, "band_gap_eV": 4.19, "gap_is_direct": false, "least_direct_gap_eV": 4.2, "density_g_per_cm3": 3.83, "volume_Å3_per_atom": 15.81, "magnetic_order": "none", "formation_energy_with_spin_orbit_eV_per_atom": -2.899, "band_gap_with_spin_orbit_eV": 4.17, "least_direct_gap_with_spin_orbit_eV": 4.19, "dimensions_of_bonding": 3, "is_polar": false, "nearest_neighbours_Å": {"P–O": 1.53, "W–O": 1.77, "Zr–O": 2.03}, "neighbours": {"Zr": "6 O at 2.03 to 2.18 Å [ZrO₆ octahedron, angles 81 to 98°]", "W": "4 O at 1.77 Å [WO₄ tetrahedron]", "P": "4 O (3 at 1.53 and 1 at 1.54 Å)", "O1, O4, O5 and O6": "1 P at 1.53 to 1.54 Å and 1 Zr at 2.03 to 2.06 Å (P–O–Zr 145 to 176°)", "O2 and O3": "1 W at 1.77 Å and 1 Zr at 2.14 to 2.18 Å (W–O–Zr 150 to 169°)"}, "shortest_distances_of_other_pairs_Å": {"Zr–W": 3.81}, "lowest_mixture_of_other_formulas": [{"formula": "Zr2O(PO4)2", "space_group": "Cmce", "share_of_atoms": 0.765, "formation_energy_eV_per_atom": -3.089, "structure_is_from": "the Materials Project"}, {"formula": "WO3", "space_group": "Pbcn", "share_of_atoms": 0.235, "formation_energy_eV_per_atom": -2.313, "structure_is_from": "the Materials Project"}], "energy_above_that_mixture_meV_per_atom": 5}, "structure": {"cell": {"a": 12.385, "b": 9.23, "c": 9.407}, "sites": [["Zr", "8d", 0.1307, 0.226, 0.0479], ["W", "4c", 0, 0.5384, 0.25], ["P", "8d", 0.1433, 0.1169, 0.3947], ["O", "8d", 0.0279, 0.1698, 0.4168], ["O", "8d", 0.0701, 0.3503, 0.8727], ["O", "8d", 0.0939, 0.4263, 0.1602], ["O", "8d", 0.1517, 0.0449, 0.9289], ["O", "8d", 0.1764, 0.1412, 0.239], ["O", "8d", 0.2192, 0.2008, 0.4935]], "relaxed_in": "r²SCAN", "before_relaxation": {"source": "a calculated one from the Materials Project", "space_group": "Pbcn", "cell": {"a": 12.58, "b": 9.352, "c": 9.521}, "sites": [["Zr", "8d", 0.1302, 0.2249, 0.047], ["W", "4c", 0, 0.5385, 0.25], ["P", "8d", 0.1429, 0.1186, 0.3963], ["O", "8d", 0.0289, 0.1715, 0.4219], ["O", "8d", 0.072, 0.3487, 0.8717], ["O", "8d", 0.0935, 0.4256, 0.1576], ["O", "8d", 0.1516, 0.0424, 0.9307], ["O", "8d", 0.1727, 0.1419, 0.2399], ["O", "8d", 0.2203, 0.2021, 0.4918]]}}, "notes_on_the_results": {"notes": ["Through its 6 O, Zr shares corners with 2 W and 4 P. Through its 4 O, W shares corners with 4 Zr. Through its 4 O, P shares corners with 4 Zr.", "The formation energy is relative to ω-Zr (lower in r²SCAN than its usual form), bcc W, black P (measured enthalpies usually start from red P or else from white P, which lies higher) and O₂ molecules.", "The relaxed crystal is itself among the listed phases, one from the Materials Project, and the Materials Project or the COD lists a sample in its space group.", "No moments survive from a start with parallel spins.", "The band gap is indirect, from Γ to a point near k = (0, 0.33, 0). At their nearest, the two edges' k-points lie 0.23 Å⁻¹ apart. The least direct gap lies at Γ. Here k is in the reciprocal axes of the conventional cell."]}, "run_times": {"relaxation_and_ground_state": ["The learned potential PET-MAD, first guess at the structure, which DFT may not use (68 atoms): 26 s on 4 vCPUs (AMD EPYC).", "r²SCAN single point, 2 runs (68 atoms): 26 s (36 k-points) and 28 s (8 k-points, spin-polarised) on 16 vCPUs (AMD EPYC).", "r²SCAN single point (68 atoms, 8 k-points): 45 s on 4 vCPUs (AMD EPYC).", "r²SCAN relaxation (68 atoms, 8 k-points, 5 steps): 22 s on 16 vCPUs (AMD EPYC).", "r²SCAN single point with band energies, 2 runs (68 atoms, 8 k-points): 20 s (bands at 11 k-points) and 54 s (bands at 48 k-points) on 16 vCPUs (AMD EPYC).", "r²SCAN+SOC single point with band energies (68 atoms, 8 k-points, bands at 13 k-points): 77 s on 16 vCPUs (AMD EPYC).", "Together these used 65 vCPU-minutes."]}}